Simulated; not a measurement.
{"series": "Scattering at Ru(10-11), ending in Ru that lies 0.34 Å above the next layer, with adsorbed oxygen", "what_changes": "its amount", "about": "These values are gathered from the members' own records, and the series may have further members that aren't given here. A pair of members is compared in the methods that have both. The methods disagree on it if two put it in opposite orders, each by more than any stated margin, and it's otherwise too close to tell if one is within that margin. Signs are counted likewise. A percentage is null where the mean size is within the margin. Agreement between methods doesn't show that they're right.", "quantities": [{"quantity": "drift_lost", "methods_and_checks": ["Plane-wave PAW DFT in the DFT code gave the probabilities with which the face reflects each Bloch state at the Fermi level of a half-infinite crystal into each other one. Boltzmann's equation then gave what that costs a current along the face, with the crystal's own band velocities and one mean free path for all states. Nothing is fitted. Structures were relaxed in r²SCAN (with rVV10 under a sheet), in cells about 1 nm wide, but for steps and ordered layers. A learned potential first relaxed any defects and roughness, and annealed or melted any cover that was laid at random, which may have ordered. All methods share those structures. Faces and their endings were chosen by their geometry, and not by their energies. drift_lost is 0 for a face that keeps every electron's velocity along it, and 1 for a diffuse one, and it passes 1 where electrons are turned back. One minus it is the specularity that gives a thick film the same resistivity under Fuchs' boundary condition on this crystal's own Fermi surface. That isn't the one that the free-electron formula would fit, nor the share that keeps its wavevector. The added resistivity times the thickness is for one such face on a film that is much thicker than the mean free path, and doesn't depend on that path. Both are means over the current's directions in the face, unless one is named. A point defect's cross-section is the rise in drift_lost over the flat bare face's, times the area for each defect. The atoms are frozen. Left out are roughness on scales beyond the cell, any conduction by surface states or by a covering layer itself, collisions while an electron lingers at the face, and a thin film's own quantised bands. This method missed its lab check. The main method differed from 14 measured rises in resistivity of thin single-crystal films, of 6 elemental metals, by a factor of 1.8 on average (all too low), with a guessed roughness or cover and the other face diffuse. In the one magnet it was over fourfold too low. It differed from 12 measured effects of covering or roughening a face by a factor of 2.0 on average, and on differences between one metal's covers did hardly better than predicting none. Nearly all of those measurements are from one laboratory. No compound has a firm check. Earlier calculations of scattering at faces missed too. For adsorbates in eight small cells, a cutoff of 570 eV, a thicker slab and a denser self-consistent mesh each moved drift_lost by at most 1.5%, four times the summed k-points by at most 3% (but one bare face's by 7%), and a deeper and finer relaxation by at most 6%. Cells 1.5 times as wide moved it by at most 3% for four rough faces and by +13% for an oxidised one, and raised four lone adsorbates' cross-sections by 0 to 23%. A smearing of 0.2 eV can itself change a face's reflections. Quantum wave packets, in tight-binding models fitted to DFT, were run on wide unrelaxed films 4 to 10 nm thick, with a lifetime of 15 fs. Their rise over the bulk's resistivity was the following multiple of this model's for the same finite film: 1.07 to 1.4 for rough Cu(111) and Cu(100), 1.4 to 1.6 for rough Rh(111), 1.6 to 2.4 for rough Mo(100), 0.8 to 0.9 for flat Cu(111), 1.2 to 1.3 for flat Rh(111), and 1.6 to 1.9 for flat Mo(100). On flat Cu(100) they gave a rise of 2 to 4%, where this model gives under 0.5%."], "members": [{"member": "flat and bare", "r²SCAN": 0.522, "PBEsol": 0.519, "LAK": 0.525}, {"member": "one adsorbed O in the cell", "note": "It has one in each 105 Å².", "r²SCAN": 0.66, "PBEsol": 0.661, "LAK": 0.665}, {"member": "about 8 O atoms on each nm², laid at random and annealed", "r²SCAN": 0.88, "PBEsol": 0.881, "LAK": 0.884}, {"member": "about 16 O atoms on each nm², laid at random and annealed", "note": "Its two samples' drift_lost differs by 0.07.", "r²SCAN": 0.865, "PBEsol": 0.869, "LAK": 0.868}], "agreement": {"margin": 0.02, "all methods": {"on_each_member's_sign": {"agree": 4, "disagree": 0}, "on_each_pair's_order": {"agree": 5, "disagree": 0, "too_close_to_tell": 1}}, "PBEsol against r²SCAN": {"on_each_member's_sign": {"agree": 4, "disagree": 0}, "on_each_pair's_order": {"agree": 5, "disagree": 0, "too_close_to_tell": 1}, "mean_difference": 0.00075, "mean_absolute_difference_as_percent_of_the_mean_size": 0.3, "mean_absolute_difference_in_changes_between_members_as_percent_of_their_mean_size": 1.6}, "LAK against r²SCAN": {"on_each_member's_sign": {"agree": 4, "disagree": 0}, "on_each_pair's_order": {"agree": 5, "disagree": 0, "too_close_to_tell": 1}, "mean_difference": 0.00375, "mean_absolute_difference_as_percent_of_the_mean_size": 0.5, "mean_absolute_difference_in_changes_between_members_as_percent_of_their_mean_size": 0.5}}}]}